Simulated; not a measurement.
{"formula": "In4Te3", "space_group": "Pnnm", "property": "a calculation that gave no result", "of": {"calculation": "the electrons' response", "settings": {"functional": "hse06"}}, "method": {"name": "the electrons' response in HSE06, for the crystal as relaxed in r²SCAN+rVV10", "program": "dft"}, "caution": "The crystal's structure or ground state is in some doubt; see the notes after the results.", "structure": {"cell": {"a": 12.838, "b": 15.713, "c": 4.454}, "sites": [["In", "4g", 0.0257, 0.1852, 0], ["In", "4g", 0.1063, 0.4292, 0], ["In", "4g", 0.1456, 0.0375, 0], ["In", "4g", 0.1554, 0.7145, 0], ["Te", "4g", 0.3525, 0.4241, 0], ["Te", "4g", 0.3598, 0.0961, 0], ["Te", "4g", 0.3628, 0.7758, 0]], "relaxed_in": "r²SCAN+rVV10", "starting_structure": "a measured one from the Crystallography Open Database"}, "ground_state": {"method": "r²SCAN+rVV10", "program": "dft", "energy_above_hull_meV_per_atom": 0, "magnetic_order": "none"}, "notes_on_the_results": {"notes": ["It was stopped before it finished.", "The remaining notes are on the crystal's structure and ground state.", "The ground state's band edges weren't searched for again with spin–orbit coupling, so its gap with that may be too wide.", "In r²SCAN+rVV10, a gap as narrow as this crystal's is often half the real one, or less."]}, "run_times": {"this_calculation": ["HSE06 single point (28 atoms, 12 k-points): 73 s on 16 vCPUs (AMD EPYC).", "HSE06 DFPT permittivity and Born charges with their ground state, unfinished (28 atoms, 12 k-points): 10 h on 32 vCPUs (AMD EPYC).", "Together these used 320 vCPU-hours."]}}